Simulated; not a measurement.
{"formula": "Zr2InBi2", "space_group": "P4/mbm", "property": "plasma frequency and Fermi velocity", "method": {"name": "r²SCAN+rVV10", "program": "The DFT code and BoltzTraP2 26.3.1", "known_error": "In our tests on 28 metals, its plasma frequencies missed the measured ones by 13% in the median and were mostly too high, most of all in the magnets Fe and FeSn, at 1.7 and 2.6 times the measured."}, "notes": ["BoltzTraP2 interpolated the bands from 1395 irreducible k-points. The sums over the Fermi surface are at 300 K, without spin–orbit coupling. The plasma frequency is Drude's, unscreened. All electrons are taken to have one mean free path λ, which isn't calculated. Correlations that make electrons heavier are left out."], "values": {"plasma_frequency_eV": 2.58, "rms_fermi_velocity_1e5_m_per_s": 3.4, "resistivity_times_mean_free_path_1e-16_ohm_m2": 26.6, "lowest_plasma_frequency_eV": 2.39, "highest_plasma_frequency_eV": 2.93, "resistivity_times_mean_free_path_along_best_axis_1e-16_ohm_m2": 19.5, "resistivity_times_mean_free_path_along_worst_axis_1e-16_ohm_m2": 32.5}, "structure": {"cell": {"a": 7.94, "c": 3.985}, "sites": [["Zr", "4g", 0.1459, 0.6459, 0], ["In", "2a", 0, 0, 0], ["Bi", "4h", 0.3466, 0.8466, 0.5]], "relaxed_in": "r²SCAN+rVV10", "starting_structure": "a calculated one from the Alexandria database"}, "ground_state": {"method": "r²SCAN+rVV10", "program": "dft", "energy_above_hull_meV_per_atom": 105, "magnetic_order": "none"}, "notes_on_the_results": {"notes": ["The plasma frequency is 2.39 eV in the ab plane and 2.93 along c, with a root mean square of 2.58. On their own k-mesh, these sums have 0.55 states per eV and atom at the Fermi level.", "The resistivity times λ is 32.5 × 10⁻¹⁶ Ω m² in the ab plane and 19.5 along c, with a harmonic mean of 26.6."]}, "run_times": {"this_property": ["r²SCAN+rVV10 single point with band energies, 9 runs (10 atoms, 180 k-points): from 8 s (bands at 42 k-points) to 69 s (bands at 1,395 k-points) on 16 vCPUs (Intel Xeon), summing to 4.2 min.", "BoltzTraP2, band interpolation and Boltzmann transport, 5 runs (10 atoms): from 3 s (5 bands, 42 irreducible k-points) to 20 s (6 bands, 1,395 irreducible k-points) on 4 vCPUs (AMD EPYC), summing to 36 s.", "Together these used 69 vCPU-minutes."]}}